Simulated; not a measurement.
{"formula": "Pd8Bi2Te", "space_group": "C2/m", "property": "optical response and colour of a metal", "method": {"name": "r²SCAN", "program": "dft", "known_error": "In our tests on 21 metals, its reflectance near 633 nm missed the measured one by 4 percentage points in the median, but by 19 to 28 in copper, TiN and AuAl₂, and in an earlier test by 38 in VN."}, "notes": ["The spectrum is that of independent particles, without local fields or spin–orbit coupling. The free electrons' damping isn't calculated, but taken as 0.1 eV. The transitions between bands are smeared by 0.1 eV, and their lifetimes, which would smooth peaks and dips, are left out.", "A reflectance is a flat surface's at normal incidence, and the colour is that of its mirror reflection in daylight. They and ε are means over polarisations. The film is free-standing and has that mean ε, and the sunlight is AM1.5G. The sphere is far smaller than the wavelength, and a value for a range is a mean over photon energy.", "The lowest plasmon is taken as the first energy at which ε₁ rises through zero with an ε₂ under 2, or under 5 if that zero is sharp."], "values": {"unscreened_plasma_energy_of_free_electrons_eV": 4.12, "least_unscreened_plasma_energy_over_polarisations_eV": 3.09, "polarisation_of_plasmon_and_onset": "in the direction in which the crystal conducts best", "lowest_plasmon_eV": null, "interband_onset_eV": null, "reflectance_percent": {"450 nm": 51, "550 nm": 55, "633 nm": 58, "650 nm": 59}, "permittivity_at_633_nm": {"ε1": -4.7, "ε2": 19}, "interband_ε2": {"0.5 eV": 62, "0.75 eV": 46, "1 eV": 36, "1.25 eV": 31, "1.5 eV": 24, "2 eV": 19, "3 eV": 12, "5 eV": 6.2}, "plasmonic_quality_−ε1/ε2_at_633_nm": 0.25, "colour_CIELAB": {"L*": 79, "a*": 1, "b*": 4, "C*": 4}, "sunlight_absorbed_by_an_opaque_piece_percent": 39, "daylight_through_a_10_nm_film_percent": 26, "width_of_hyperbolic_range_eV": 0.0, "absorption_of_a_small_sphere_in_water_um2_per_um3": {"400 to 700 nm": 18, "700 to 1350 nm": 5.1}, "mean_interband_ε2_from_800_to_2500_nm": 38}, "structure": {"cell": {"a": 15.115, "b": 4.386, "c": 6.038, "beta": 103.43}, "sites": [["Pd", "4i", 0.0853, 0, 0.4402], ["Pd", "4i", 0.1657, 0, 0.9191], ["Pd", "4i", 0.3402, 0, 0.7943], ["Pd", "4i", 0.473, 0, 0.2508], ["Bi", "4i", 0.3, 0, 0.3298], ["Te", "2a", 0, 0, 0]], "relaxed_in": "r²SCAN", "starting_structure": "a calculated one from the Alexandria database"}, "ground_state": {"method": "r²SCAN", "program": "dft", "energy_above_hull_meV_per_atom": 33, "magnetic_order": "none"}, "notes_on_the_results": {"notes": ["The free electrons' plasma energy is 4.12 eV (4.8 at 26° from c, 4.3 along b and 3.1 at 12° from a). The plasmon is given for light polarised in the direction in which the crystal conducts best. That polarisation's ε₁ first rises through zero at 6.51 eV, but with an ε₂ of 4.7 that is too damped to count as a plasmon. With such a loss a zero counts only if its width is under a fifth of its energy, and this one's width is more than that energy. That polarisation has no plasmon up to 24 eV.", "For light polarised in the direction in which the crystal conducts best, the ε₂ of the transitions between bands is already over 1 at 0.3 eV, the lowest energy that is looked at, so no onset is given.", "At 633 nm, depending on the polarisation, the reflectance runs from 54 to 61%, a contrast of 6 points by the unrounded values.", "The absorption of a small sphere of it in water has no strong, clear peak between 0.5 and 5 eV, but rises to 74 μm² per μm³ by 5 eV. The sphere's plasmon needs ε₁ near −3.5 and a small ε₂.", "From 6.50 eV to 7.13 eV, ε₁ is negative for one polarisation and positive for another, and that is the widest of several such stretches. But to count as hyperbolic it has to be larger in size than ε₂ in both, and no such range is 0.05 eV wide. Within that stretch it comes nearest at 6.92 eV, where ε is −0.24 + 4.7i at 32° from c and 0.24 + 4.8i at 45° from a."]}, "run_times": {"this_property": ["r²SCAN single point with independent-particle optics (11 atoms, 336 k-points, 194 bands, k·p interpolation between the k-points): 1.8 min on 16 vCPUs (AMD EPYC)."]}}